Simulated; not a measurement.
{"formula": "Hg4TeSeS2", "space_group": "I-42m", "property": "surface energy and work function", "of": {"face": "(1 0 1)", "termination": "half a plane of Te, with Hg at 0.68 Å beneath it as cut"}, "method": {"name": "r²SCAN+rVV10 on a slab", "program": "dft", "known_error": "In our r²SCAN tests, work functions were 0.2 eV too low on average and up to 0.7 (37 faces of 16 crystals), and five elements' mean surface energies within 21% of measurement; compounds' are untested."}, "notes": ["The surface stress is rough: in our test on one face of a metal, it went from 0.8 to 1.9 N/m with the mesh and the thickness.", "The cut leaves half of one plane on each side, and a face that ends in a whole plane can have very different values.", "The cut breaks 4.8 Hg–S (2.58 Å) and 4.8 Hg–Te (2.79 Å) bonds per nm², for the two new faces together.", "The slab is bare and stoichiometric. A learned potential (PET-OMat) chose its cut and starting positions, from which r²SCAN+rVV10 relaxed it, with its middle held. A reconstruction may have been missed, and no other thickness was tried.", "The values leave out spin–orbit coupling."], "caution": "Some of these results are doubtful; see the notes after them.", "values": {"surface_energy_J_per_m2": 0.35, "work_function_eV": null, "tensile_surface_stress_averaged_over_directions_N_per_m": 0.2, "outer_atoms_move_out_from_slab_middle_A": {"Te": 0.13}}, "structure": {"cell": {"a": 6.117, "c": 12.222}, "sites": [["Hg", "8i", 0.2406, 0.2406, 0.3649], ["Te", "2a", 0, 0, 0], ["Se", "2b", 0, 0, 0.5], ["S", "4d", 0, 0.5, 0.25]], "relaxed_in": "r²SCAN+rVV10", "starting_structure": "a calculated one from the Alexandria database", "slab": {"atoms": 48, "thickness_A": 16.4, "surface_cell": {"a": 6.12, "b": 13.67, "gamma": 90.0}}}, "ground_state": {"method": "r²SCAN+rVV10", "program": "dft", "energy_above_hull_meV_per_atom": 45, "magnetic_order": "none"}, "notes_on_the_results": {"notes": ["The crystal has next to no gap, but the slab has one of 0.60 eV, and its Fermi level is taken at the middle of that. So its levels are unreliable, and aren't given as values.", "Relaxing moves Hg atoms by up to 1.4 Å, so the values are of a face that has rearranged, and may no longer end as it was cut.", "The atoms of so soft a crystal can stay where the learned potential left them, with forces under the limit, so the outer atoms' moves are unsure.", "Another cut of this face gives 0.35 J/m², as the mean of its two sides.", "Another cut of this face, which the learned potential puts about as low or lower, wasn't calculated to the end or failed a check.", "The remaining notes are on the crystal's structure and ground state.", "The ground state's bands, in r²SCAN+rVV10, touch or overlap only slightly, and that functional can close a real gap."]}, "run_times": {"this_property": ["The learned potential PET-OMat, first guess at the structure, which DFT may not use (8 atoms): 10 s on 4 vCPUs (AMD EPYC).", "The learned potential PET-OMat, screening and relaxations of candidate slabs, 3 runs (at most 112 atoms): from 41 s (1 face) to 4.5 min (13 faces) on 16 vCPUs (Intel Xeon), summing to 6.8 min.", "r²SCAN+rVV10 relaxation in a fixed cell, 5 runs (cell with vacuum): from 60 s (24 atoms, 25 k-points, 6 steps) to 5.3 min (48 atoms, 20 k-points, 8 steps) on 16 vCPUs (AMD EPYC), summing to 15 min.", "r²SCAN+rVV10 single point, 9 runs: from 37 s (8 atoms, 960 k-points) to 3.1 min (48 atoms, 40 k-points, cell with vacuum) on 16 vCPUs (AMD EPYC), summing to 16 min.", "r²SCAN+rVV10 single point with band energies, 4 runs (cell with vacuum): from 84 s (24 atoms, 81 k-points, bands at 13 k-points) to 4.0 min (48 atoms, 36 k-points, bands at 14 k-points) on 16 vCPUs (AMD EPYC), summing to 11 min.", "Together these used 13 vCPU-hours.", "These runs were for 5 cuts of its faces together."]}}